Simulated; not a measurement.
{"formula": "BaFe2As2", "space_group": "I4/mmm", "property": "surface energy and work function", "of": {"face": "(1 0 1)", "termination": "As, with Fe at 0.40 Å beneath it as cut"}, "method": {"name": "r²SCAN on a slab", "program": "dft", "known_error": "In our r²SCAN tests on four faces of Fe and Ni, work functions were 0.25 to 1.0 eV too low, and Fe's mean surface energy matched measurement; other magnets' are untested."}, "notes": ["Those differ slightly, which adds to the error of any difference between the runs, and can by itself fail a check.", "The slab was started in the crystal's magnetic order, and no other was tried at the face.", "The surface stress is rough: in our test on one face of a metal, it went from 0.8 to 1.9 N/m with the mesh and the thickness.", "The moments are sizes, for each element's outermost atoms, however deep those lie. Each is within a sphere whose radius is about 0.4 of its atom's shortest bond, so a change in that bond at the face changes the value by that alone.", "The cut breaks 14.4 Ba–As (3.39 to 3.49 Å), 7.2 Fe–As (2.45 Å) and 7.2 Fe–Fe (2.79 to 2.92 Å) bonds per nm², for the two new faces together.", "The slab is bare and stoichiometric. A learned potential (PET-OMat) chose its cut and starting positions, from which r²SCAN relaxed it. A reconstruction may have been missed, and no other thickness was tried.", "The remaining notes are on the crystal's structure and ground state.", "In square sheets of Fe in tetrahedra, r²SCAN gives moments that are too large, and often a gap. Real crystals with such sheets are mostly metals, with smaller moments or, as in FeSe and LiFeAs, no magnetic order.", "r²SCAN can give a metal moments that are too large, or that the real one lacks, and can choose the wrong order."], "caution": "The crystal's structure or ground state is in some doubt; see the notes after the results.", "structure": {"cell": {"a": 4.039, "c": 13.194}, "sites": [["Ba", "2a", 0, 0, 0], ["Fe", "4d", 0, 0.5, 0.25], ["As", "4e", 0, 0, 0.3546]], "relaxed_in": "r²SCAN", "starting_structure": "a measured one from the Crystallography Open Database", "slab": {"atoms": 30, "thickness_A": 11.6, "surface_cell": {"a": 7.21, "b": 8.08, "gamma": 73.0}}}, "values": {"surface_energy_J_per_m2": 0.91, "work_function_eV": 4.37, "tensile_surface_stress_averaged_over_directions_N_per_m": 0.1, "outer_atoms_move_out_from_slab_middle_A": {"As": 0.02}, "moment_within_spheres_of_topmost_atoms_μB": {"Fe": 2.83}, "their_moment_within_spheres_in_the_crystal_μB": {"Fe": 2.91}}, "measured": ["Measured on BaFe2As2 (122-type iron arsenide, I4/mmm): work function 1.8 eV ((001) face, photoemission spectroscopy)."], "ground_state": {"method": "r²SCAN", "program": "dft", "energy_above_hull_meV_per_atom": 0, "magnetic_order": "antiferromagnetic"}, "notes_on_the_results": {"notes": ["Another cut of this face gives 0.88 J/m².", "The remaining notes are on the crystal's structure and ground state.", "Its volume ends 5% larger than in the measured structure from which it began, which is beyond the usual error.", "In its magnetic order, a distortion strains the crystal by up to 2.2%, which is averaged out in the structure that is given."]}, "run_times": {"this_property": ["The learned potential PET-OMat, first guess at the structure, which DFT may not use (10 atoms): 11 s on 4 vCPUs (Intel Xeon).", "The learned potential PET-OMat, screening and relaxations of candidate slabs, 3 runs (at most 96 atoms): from 57 s (1 face) to 2.9 min (12 faces) on 16 vCPUs (AMD EPYC), summing to 4.9 min.", "r²SCAN relaxation in a fixed cell (20 atoms, 49 k-points, spin-polarised, cell with vacuum, 5 steps): 8.5 min on 4 vCPUs (Intel Xeon Platinum 8488C).", "r²SCAN relaxation in a fixed cell (40 atoms, 20 k-points, spin-polarised, cell with vacuum, 7 steps): 1.9 min on 16 vCPUs (AMD EPYC).", "r²SCAN single point (20 atoms, 100 k-points, spin-polarised, cell with vacuum): 4.3 min on 16 vCPUs (AMD EPYC).", "r²SCAN single point (10 atoms, 10×10×10 k-mesh, spin-polarised): 36 s on 4 vCPUs (AMD EPYC 9R45).", "r²SCAN single point (40 atoms, 42 k-points, spin-polarised, cell with vacuum): 5 s on one H100 GPU.", "r²SCAN single point (10 atoms, 924 k-points, spin-polarised): 47 s on 16 vCPUs (AMD EPYC).", "r²SCAN single point with band energies (20 atoms, 100 k-points, bands at 28 k-points, spin-polarised, cell with vacuum): 3.9 min on 16 vCPUs (AMD EPYC).", "r²SCAN relaxation in a fixed cell, 2 runs (30 atoms, 25 k-points, spin-polarised, cell with vacuum): 2.2 min (6 steps) and 9.7 min (8 steps) on 16 vCPUs (Intel Xeon).", "r²SCAN single point, 3 runs (spin-polarised): from 79 s (10 atoms, 952 k-points) to 3.2 min (30 atoms, 56 k-points, cell with vacuum) on 16 vCPUs, summing to 6.1 min.", "r²SCAN single point with band energies (30 atoms, 56 k-points, bands at 20 k-points, spin-polarised, cell with vacuum): 4.0 min on 16 vCPUs (Intel Xeon).", "Together these used 11 vCPU-hours and 5 s of an H100.", "These runs were for 4 cuts of its faces together."]}}